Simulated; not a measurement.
{"formula": "Sc4Pt2Cu3", "space_group": "P-3m1", "property": "plasma frequency and Fermi velocity", "method": {"name": "r²SCAN", "program": "The DFT code and BoltzTraP2 26.3.1", "known_error": "In our tests on 28 metals, its plasma frequencies missed the measured ones by 13% in the median and were mostly too high, most of all in the magnets Fe and FeSn, at 1.7 and 2.6 times the measured."}, "notes": ["BoltzTraP2 interpolated the bands from 415 irreducible k-points. The sums over the Fermi surface are at 300 K, without spin–orbit coupling. The plasma frequency is Drude's, unscreened. All electrons are taken to have one mean free path λ, which isn't calculated. Correlations that make electrons heavier are left out."], "structure": {"cell": {"a": 4.444, "c": 8.998}, "sites": [["Sc", "2c", 0, 0, 0.3348], ["Sc", "2d", "1/3", "2/3", 0.1117], ["Pt", "2d", "1/3", "2/3", 0.8062], ["Cu", "1a", 0, 0, 0], ["Cu", "2d", "1/3", "2/3", 0.5047]], "relaxed_in": "r²SCAN", "starting_structure": "a calculated one from the Alexandria database"}, "values": {"plasma_frequency_eV": 3.47, "rms_fermi_velocity_1e5_m_per_s": 3.54, "resistivity_times_mean_free_path_1e-16_ohm_m2": 15.9, "lowest_plasma_frequency_eV": 2.93, "highest_plasma_frequency_eV": 3.71, "resistivity_times_mean_free_path_along_best_axis_1e-16_ohm_m2": 14.3, "resistivity_times_mean_free_path_along_worst_axis_1e-16_ohm_m2": 20.9}, "ground_state": {"method": "r²SCAN", "program": "dft", "energy_above_hull_meV_per_atom": 82, "magnetic_order": "none"}, "notes_on_the_results": {"notes": ["The plasma frequency is 3.71 eV in the ab plane and 2.93 along c, with a root mean square of 3.47. On their own k-mesh, these sums have 0.63 states per eV and atom at the Fermi level.", "The resistivity times λ is 14.3 × 10⁻¹⁶ Ω m² in the ab plane and 20.9 along c, with a harmonic mean of 15.9."]}, "run_times": {"this_property": ["r²SCAN single point with band energies (9 atoms, 375 k-points, bands at 69 k-points): 25 s on 4 vCPUs (AMD EPYC).", "r²SCAN single point with band energies, 4 runs (9 atoms, 375 k-points): from 9 s (bands at 192 k-points) to 16 s (bands at 320 k-points) on 16 vCPUs (AMD EPYC), summing to 47 s.", "BoltzTraP2, band interpolation and Boltzmann transport, 3 runs (9 atoms, 5 bands): from 3 s (69 irreducible k-points) to 5 s (415 irreducible k-points) on 4 vCPUs (AMD EPYC), summing to 12 s.", "Together these used 15 vCPU-minutes."]}}